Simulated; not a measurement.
{"formula": "Fe8Ir", "space_group": "I4/mmm", "property": "magnetic moments under pressure", "method": {"name": "r²SCAN, from cells of slightly less and more volume with the shape and atoms relaxed, at 0 K", "program": "dft", "known_error": "In our tests of r²SCAN on three strongly magnetic metals, the net moment's fall with pressure was within 12% of the measured one in two of them, but three times too small in YFe₂, and in 29 crystals whose d ln m/d ln V was 1 or more, another meta-GGA found no magnetic order in half, and typically differed by a factor of two in the rest."}, "notes": ["The values leave out spin–orbit coupling.", "The remaining notes are on the crystal's structure and ground state.", "r²SCAN puts the magnetic metals Cr, Fe and Co too low in energy beside many of their compounds, so one that has been made can seem unstable, most of all where that element is among its competing phases.", "r²SCAN can give a metal moments that are too large, or that the real one lacks, and can choose the wrong order."], "caution": "Some of these results are doubtful; see the notes after them.", "structure": {"cell": {"a": 8.709, "c": 2.894}, "sites": [["Fe", "8h", 0.33, 0.33, 0], ["Fe", "8i", 0.3355, 0, 0], ["Ir", "2a", 0, 0, 0]], "relaxed_in": "r²SCAN", "starting_structure": "a calculated one from the Alexandria database"}, "values": {"log_moment_slope_with_log_volume": 0.59, "hydrostatic_bulk_modulus_GPa": 186}, "ground_state": {"method": "r²SCAN", "program": "dft", "energy_above_hull_meV_per_atom": 6, "magnetic_order": "ferromagnetic"}, "notes_on_the_results": {"notes": ["With 2% less and more volume (steps of 0.02 in ln V), and the shape and atoms relaxed, in the same magnetic order, the pressure changes by +3.94 and −3.51 GPa, which is a bulk modulus of 186 GPa. Each 1% of volume changes a by 0.38% and c by 0.25%.", "The integral of the spin density's size, which is 2.78 μB per atom, changes by −1.16% when squeezed and by +1.21% when stretched, so d ln m/d ln V is 0.59. The net moment changes by −0.206 and +0.227 μB per formula unit.", "Its elastic constants didn't settle whether the structure is mechanically stable, and these results are for it with its symmetry kept."]}, "run_times": {"this_property": ["r²SCAN relaxation in a fixed cell, 7 runs (9 atoms, 768 k-points, spin-polarised): from 15 s (1 step) to 24 s (3 steps) on 16 vCPUs (AMD EPYC), summing to 2.2 min."]}}